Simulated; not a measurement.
{"formula": "Ca4HfNb3N8", "space_group": "R-3m", "property": "optical response and colour of a metal", "method": {"name": "r²SCAN", "program": "dft", "known_error": "In our tests on 21 metals, its reflectance near 633 nm missed the measured one by 4 percentage points in the median, but by 19 to 28 in copper, TiN and AuAl₂, and in an earlier test by 38 in VN."}, "notes": ["The spectrum is that of independent particles, without local fields or spin–orbit coupling. The free electrons' damping isn't calculated, but taken as 0.1 eV. The transitions between bands are smeared by 0.1 eV, and their lifetimes, which would smooth peaks and dips, are left out.", "A reflectance is a flat surface's at normal incidence, and the colour is that of its mirror reflection in daylight. They and ε are means over polarisations. The film is free-standing and has that mean ε, and the sunlight is AM1.5G. The sphere is far smaller than the wavelength, and a value for a range is a mean over photon energy. The dip is the lowest clear local minimum from 390 to 750 nm, and its place is only rough.", "The lowest plasmon is taken as the first energy at which ε₁ rises through zero with an ε₂ under 2, or under 5 if that zero is sharp. The strongest peak of energy loss can lie far higher."], "values": {"unscreened_plasma_energy_of_free_electrons_eV": 4.25, "least_unscreened_plasma_energy_over_polarisations_eV": 3.34, "polarisation_of_plasmon_and_onset": "across c", "lowest_plasmon_eV": 1.65, "interband_onset_eV": null, "width_of_clear_window_above_plasmon_eV": 0.0, "reflectance_percent": {"450 nm": 30, "550 nm": 26, "633 nm": 14, "650 nm": 13}, "permittivity_at_633_nm": {"ε1": 4.8, "ε2": 0.96}, "dip_in_reflectance": {"wavelength_nm": 700, "reflectance_percent": 10}, "interband_ε2": {"0.5 eV": 15, "0.75 eV": 4.6, "1 eV": 2.2, "1.25 eV": 1.3, "1.5 eV": 0.87, "2 eV": 0.78, "3 eV": 7.6, "5 eV": 3.8}, "colour_CIELAB": {"L*": 56, "a*": -11, "b*": -10, "C*": 15}, "sunlight_absorbed_by_an_opaque_piece_percent": 58, "daylight_through_a_10_nm_film_percent": 68, "width_of_hyperbolic_range_eV": 0.15, "absorption_of_a_small_sphere_in_water_um2_per_um3": {"400 to 700 nm": 9.1, "700 to 1350 nm": 22}, "mean_interband_ε2_from_800_to_2500_nm": 3.7}, "structure": {"cell": {"a": 6.397, "c": 16.655}, "sites": [["Ca", "3a", 0, 0, 0], ["Ca", "9e", 0.5, 0, 0], ["Hf", "3b", 0, 0, 0.5], ["Nb", "9d", 0.5, 0, 0.5], ["N", "6c", 0, 0, 0.2383], ["N", "18h", 0.1646, 0.8354, 0.0956]], "relaxed_in": "r²SCAN", "starting_structure": "a calculated one from the Alexandria database"}, "ground_state": {"method": "r²SCAN", "program": "dft", "energy_above_hull_meV_per_atom": 19, "magnetic_order": "none"}, "notes_on_the_results": {"notes": ["The free electrons' plasma energy is 4.25 eV (4.6 across c and 3.3 along c). The plasmon is given for light polarised across c, where the crystal conducts best. With the transitions between bands, the lowest plasmon lies at 1.65 eV, where that polarisation's ε₁ rises through zero and ε₂, with the free electrons' part, is 1.6. By axis, the lowest plasmons are: 1.65 eV across c and 1.32 eV along c.", "Up to 8 eV, the mean ε₂ of the transitions between bands has a local peak of 7.7 at 3.2 eV. For light polarised across c, the ε₂ of the transitions between bands is already over 1 at 0.3 eV, the lowest energy that is looked at, so no onset is given. It is over 1 at the plasmon, so no clear window, in which it would stay under 1, opens there.", "At 633 nm, depending on the polarisation, it reflects 12% across c and 20% along c, a contrast of 9 points by the unrounded values.", "Between 0.5 and 5 eV, a small sphere of it in water absorbs with its most prominent peak at 1.44 eV, where its cross-section for each volume is 53 μm² per μm³ and ε is −3.3 + 2.0i for the polarisation that absorbs most. The sphere's plasmon needs ε₁ near −3.5 and a small ε₂.", "From 1.37 eV to 1.52 eV the crystal is hyperbolic: ε₁ is negative for one polarisation and positive for another, and in both larger in size than ε₂. The loss matters least at 1.41 eV, where ε is −3.9 + 2.0i across c and 1.3 + 0.61i along c. Its lower end is set by the positive ε₁, and just beyond it ε is 0.64 + 0.71i along c. Its upper end is set by the negative ε₁, and just beyond it ε is −1.8 + 1.8i across c."]}, "run_times": {"this_property": ["r²SCAN single point with independent-particle optics (16 atoms, 7×7×7 k-mesh, 177 bands, k·p interpolation between the k-points): 1.9 min on 4 vCPUs (AMD EPYC)."]}}